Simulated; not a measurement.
{"fragment": "CH3C(CH2)CH2", "formula": "C4H7", "covered_by": "tmm*, 2 in the cell, or 1.9 a nm²", "abbreviations": {"tmm": "trimethylenemethane, C4H6"}, "face": "RuAl(100)", "about": "Part of a network of reactions for the thermal atomic layer deposition of RuAl on itself. The slab was cut from the crystal at rev-vdW-DF2's lattice (a = 2.993 Å), and is 8.8 Å thick, with its lowest 57% of atoms held and Al outermost. In rev-vdW-DF2 it had the lowest surface energy of 8 endings of 5 low-index faces that aren't polar, each in its smallest cell, at chemical potentials midway between those of the film's equilibria with its two neighbouring solids. In rev-vdW-DF2's tests of this slab with Cl, CO and an adatom, a finer k-mesh than the energies' moved an energy of adsorption by up to 0.02 eV (0.9%), a wider cell (where the site was the same) by 0.02 eV (0.9%), and more held layers by 0.02 eV (1.2%), where the percentages are of those energies' mean size.", "method": "Plane-wave PAW DFT in our DFT code. rev-vdW-DF2 made the structures and vibrations, from starts that learned potentials proposed, and r²SCAN+rVV10, optB88-vdW and RPBE are single points on those structures. optB88-vdW is close kin to rev-vdW-DF2, so their agreement shows little. RPBE has no dispersion, so it binds large fragments too weakly, to the slab and to each other. A star marks what is adsorbed. Energies are electronic, with no zero-point energy unless they say so. PET-MAD ran with D3 dispersion. The slab is Al48Ru36, with its lowest 48 atoms held, in a cell of 1.07 nm² by 25 Å, with a dipole correction. Its k-mesh is 2×2 shifted for structures and 3×3 for energies, which are extrapolated from a Gaussian smearing of 0.2 eV. Each energy had a search for lower electronic states. rev-vdW-DF2's also tested for a magnet, and the other methods have spin only where it found one. In a bond or a structure the slab's atoms are marked (s) and the layer's (l), and z is from the slab's highest atom under the layer alone. Atoms count as bonded within 1.22 times the sum of their covalent radii plus 0.1 Å, and hollows of different stacking aren't told apart. Wavenumbers are with the slab held still, so by the reduced mass the stretch of a bond to one of its atoms is too low, by up to about half where that atom is much the lighter. The layer is held still too, so the stretch of a heavy atom's bond to one of its light atoms can be several times too low. The layer's copies are spectators, and whatever the equation names is added to them. Every structure has that same count, which stay whole on the slab but are arranged anew, and its energy is taken against the layer alone, as its own search arranged it, which needn't be the lowest way. What is added can squeeze the spectators into the rest of a small cell, which can cost more than on a wide face at this coverage. Only a metal atom that is added, bare or in a complex, may bond to spectators, and not if one of its ligands is their like. Any other bond to one counts as another species, and so as another step. Whether such a layer would form, or last at a process's temperature, isn't tested here.", "the_layer_alone_in_rev-vdW-DF2": {"copies_by_their_bonds": {"C to 1 Al (×3)": 2}}, "known_errors": ["Against 9 binding energies of H, O and small molecules on Ru, Rh and Ir, derived from measurements, the mean absolute error was 0.33 eV (29% of the mean size) in rev-vdW-DF2, 0.49 (43%) in r²SCAN+rVV10, 0.33 (29%) in optB88-vdW and 0.29 (25%) in RPBE. In rev-vdW-DF2, all of them were too strong. RPBE's error is mostly that of NH₃ and two alkanes, which it binds too weakly or not at all. In rev-vdW-DF2, 7 differences between them of over 0.2 eV (0.61 on average) were 25% off, and 100% had the right sign. So rev-vdW-DF2 missed our pass mark (0.2 eV and 25%, with differences under 50% off and 85% right in sign). Trends between faces are barely tested. No measured case had a halogen, a precursor or a large ligand, or was on Mo or a compound.", "That check is of clean faces. Among spectators only two values were checked, water's binding among O on Ru and CO's barrier to burning among O on Rh (with 0.44 of a layer, against the measured 0.5), and the mean absolute error was 0.18 eV (20% of the mean size) in rev-vdW-DF2, 0.33 (37%) in r²SCAN+rVV10, 0.18 (21%) in optB88-vdW and 0.27 (30%) in RPBE. These are too few for a pass.", "A lower arrangement may exist. A fragment that is no step's reactant has seldom had such a start.", "Of 161 random states and tops on covered faces, a search twice as long from another seed found one lower by over 0.1 eV for 29 (18%), by 1.12 eV at most, and only a higher one for 25. It found one for 1 of the 2 that had none.", "In 14 random cases with no spin in the narrower cells, VASP's r²SCAN+rVV10 gave the saddles' heights over their two ends within 0.008 eV of this program's on average (1.0% of their mean size), and 0.04 eV at worst."], "search": "The learned potential PET-MAD relaxed 56 starts, and then 32 changes to the lowest. Some were set aside, as it bonded to a spectator (1 start). Another learned potential relaxed the lowest again. DFT relaxed 3 of the proposed structures.", "reaction": "4 CH4(g) → CH3C(CH2)CH2* + 4.5 H2(g)", "its_energy_eV": {"covered": {"rev-vdW-DF2": 2.44, "r²SCAN+rVV10": 2.87, "optB88-vdW": 2.29, "RPBE": 3.84, "range": "1.55 eV, 54% of their mean size (0.58 eV without RPBE)", "signs": "agree"}, "clean": {"rev-vdW-DF2": 2.43, "r²SCAN+rVV10": 2.89, "optB88-vdW": 2.33, "RPBE": 3.57}}, "rise_from_the_clean_face_eV": {"rev-vdW-DF2": 0.0, "r²SCAN+rVV10": -0.02, "optB88-vdW": -0.04, "RPBE": 0.28, "range": "0.32 eV, of values near zero (0.04 eV without RPBE)", "signs": "differ, but only by RPBE's"}, "in_rev-vdW-DF2": {"bonded": "C to 1 Al (×2)", "bonded_on_the_clean_face": "C to 1 Al (×2)", "bonds_to_the_slab_Å": {"C1–Al(s)": [2.21], "C5–Al(s)": [2.19]}, "own_bonds_Å": {"C1–C4": 1.41, "C4–C5": 1.42, "C4–C8": 1.5}, "bader_charge_e": -0.84, "bader_charges_e": {"C1": -0.44, "C4": -0.01, "C5": -0.46, "C8": 0.01}, "work_function_eV": {"the_layer_alone": 3.76, "with_it": 3.59}, "wavenumbers_cm-1": "91 99 146 158 186 278 294 417 425 542 663 724 755 842 884 965 973 1020 1029 1302 1339 1343 1405 1408 1445 1479 2907 2962 2974 2986 3010 3060 3092", "to_the_nearest_spectators_Å": ["H6–H(l) 2.14", "H2–H(l) 2.41"], "structure_Å": "C1 0.00 0.00 2.17; H2 -0.95 -0.39 2.56; H3 0.85 -0.68 2.31; C4 0.23 1.38 2.36; C5 1.47 2.03 2.10; H6 2.38 1.43 2.23; H7 1.56 3.05 2.48; C8 -0.93 2.24 2.77; H9 -0.93 2.31 3.87; H10 -1.90 1.82 2.46; H11 -0.84 3.27 2.39; Al(s) -0.19 -0.23 -0.02; Al(s) 1.50 2.25 -0.08; H(l) 3.08 -0.59 2.30; H(l) -1.41 -2.75 2.59"}, "run_times": ["a search for a fragment's layers with the learned potential PET-MAD (144 atoms): 2,945 s on 16 vCPUs (AMD EPYC).", "anneals by molecular dynamics, and relaxations with a learned potential, and not DFT (104 atoms): 141 s on one shared H100.", "relaxations with a learned potential, and not DFT, 2 runs (104 to 115 atoms): 1 to 2 s each on one shared H100.", "rev-vdW-DF2 relaxation of a slab in our DFT code, 8 runs (104 to 115 atoms): 50 to 130 s each on 16 vCPUs (AMD EPYC, Intel Xeon).", "rev-vdW-DF2 single point on a slab in our DFT code, with a search for lower electronic states, 4 runs (104 to 115 atoms): 25 to 391 s each on 16 vCPUs (AMD EPYC).", "a search for a fragment's poses with the learned potential PET-MAD (95 atoms): 462 s on 16 vCPUs (AMD EPYC).", "a search for a fragment's poses among spectators with the learned potential PET-MAD (115 atoms): 301 s on 16 vCPUs (AMD EPYC).", "r²SCAN+rVV10 single point on a slab in our DFT code, with a search for lower electronic states, 2 runs (104 to 115 atoms): 258 to 363 s each on 16 vCPUs (Intel Xeon).", "optB88-vdW single point on a slab in our DFT code, with a search for lower electronic states, 2 runs (104 to 115 atoms): 45 to 67 s each on 16 vCPUs (AMD EPYC, Intel Xeon).", "RPBE single point on a slab in our DFT code, with a search for lower electronic states, 2 runs (104 to 115 atoms): 46 to 77 s each on 16 vCPUs (Intel Xeon).", "rev-vdW-DF2 force constants of an adsorbate by finite differences in our DFT code, 2 runs (115 atoms): 384 to 631 s each on 16 vCPUs (AMD EPYC, Intel Xeon)."]}